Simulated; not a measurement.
{"formula": "Hf2Mn", "space_group": "C2/m", "property": "orbital make-up of the electronic states", "method": {"name": "r²SCAN, with Löwdin's projections of the states", "program": "our DFT code", "known_error": "In our tests on 61 crystals, our DFT code and VASP agreed within 0.05 eV on a centre and 1 point on a share nine times in ten, but another choice of orbitals often changes a share by 10 to 60% of itself, and typically moves a centre by 0.1 eV, or by 0.3 for an early metal's d and 0.7 for a metal's p."}, "notes": ["Our DFT code projects the states on free atoms' orbitals, made orthogonal by Löwdin's method, and our own script averages over energy, so counts and shares are approximate.", "A shell's centre is the mean energy of the middle 80% of its filled states, over all its element's atoms, and its marks are the means around their 10% and 90% points. Its count includes its share of the bonds, so a formally empty shell has one too.", "Energies are from the Fermi level, and states are counted down to −12 eV, or −17 for Hf 5d. A shell may have gaps between its marks, so its centre is a mean and needn't be a level. Weight in a distant band can pull a mark far out, and the centre too.", "Densities of states are of both spins, and are converged to about 5%, except beside narrow peaks and in dips. Those at the Fermi level are averaged over about 0.1 eV, so beside a steep edge they take in its tail.", "The rest of the states lies in shells that aren't named, such as most elements' outer s, or in no orbital, as between the atoms. Most metals' empty p shells aren't projected on, so their neighbours' counts and shares take in part of that weight.", "These states are calculated without spin–orbit coupling, which would split Hf 5d.", "The remaining notes are on the crystal's structure and ground state.", "r²SCAN can give a metal moments that are too large, or that the real one lacks, and can choose the wrong order.", "r²SCAN's large moments on Mn made several metals' volumes over 5% too large in our tests."], "caution": "The crystal's structure or ground state is in some doubt; see the notes after the results.", "values": {"filled_shells": {"Hf 5d": {"electrons_per_atom": 3.1, "centre_eV": -1.79, "lower_mark_eV": -3.8, "upper_mark_eV": -0.4}, "Mn 3d": {"electrons_per_atom": 5.6, "centre_eV": -2.88, "lower_mark_eV": -4.0, "upper_mark_eV": -1.1}}, "states_at_the_fermi_level_per_eV_per_atom": 0.72, "mean_states_per_eV_per_atom_in_ranges_from_the_fermi_level": {"−1.5 to 0 eV": 0.95, "−0.3 to 0 eV": 0.75, "0 to 0.3 eV": 0.83, "0 to 1.5 eV": 1.19}, "shares_at_the_fermi_level_percent": {"Hf 5d": 66, "Mn 3d": 18, "the rest": 16}, "states_at_the_fermi_level_per_eV_per_atom_of_its_element": {"Hf 5d": 0.71, "Mn 3d": 0.39}}, "structure": {"cell": {"a": 10.997, "b": 3.146, "c": 8.055, "beta": 121.68}, "sites": [["Hf", "4i", 0.0965, 0, 0.3531], ["Hf", "4i", 0.3538, 0, 0.9555], ["Mn", "4i", 0.3686, 0, 0.3332]], "relaxed_in": "r²SCAN", "starting_structure": "a guess, made by putting other elements into a known structure and scaling its cell"}, "ground_state": {"method": "r²SCAN", "program": "our DFT code", "energy_above_hull_meV_per_atom": 86, "magnetic_order": "antiferromagnetic"}, "notes_on_the_results": {"notes": ["Within 1.5 eV of the Fermi level the density of states, per eV and atom and averaged over about 0.1 eV, is highest (1.86) at +1.20 eV. Within 1.5 eV of the Fermi level it is lowest (0.69) at +0.05 eV.", "The remaining notes are on the crystal's structure and ground state.", "Another structure of this formula, one from the Materials Project in space group Fd-3m, lies 48 meV per atom below the crystal."]}, "run_times": {"this_property": ["Our DFT code, r²SCAN single point with density of states (12 atoms, 220 k-points, 1,323-point k-mesh for the density of states, spin-polarised): 2.2 min on 16 vCPUs (Intel Xeon)."]}}